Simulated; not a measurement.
{"formula": "CeAmV2O8", "space_group": "I-4m2", "property": "magnetic ordering temperature, exchange couplings and magnons", "method": {"name": "r²SCAN linear response, with a classical Monte Carlo", "program": "The DFT code and UppASD 6.0.2", "known_error": "Our tests had too few crystals with such spins to give its error, but a weak ferromagnet's temperature can be over ten times too high."}, "notes": ["These values belong to the calculated collinear order, which may well not be the real one, and another order would have others.", "Because of the f moments of Am and Ce, none of the figures below is given as a value.", "The spins are turned slightly, with all the electrons free to relax, and the energy is mapped on E = −Σ J e·e over pairs of unit vectors, so a positive J favours parallel spins.", "The response is on a k-mesh of 500 points, with 132 empty bands and a smearing of 0.1 eV.", "The response leaves out the U with which the crystal was relaxed.", "The Curie–Weiss temperature is much rougher than an ordering temperature, and can have the wrong sign where couplings compete.", "The remaining notes are on the crystal's structure and ground state.", "Nearly all the compounds of Am from which the hull is built are copies of like elements' compounds, so a missing competing phase is likelier than usual.", "A partly filled 5f shell has several states in r²SCAN, and a calculation can end in one that is up to 0.1 eV per atom above the lowest, with another gap and another ranking of the magnetic orders. In our tests against measurement, r²SCAN bound trivalent americium too weakly, by about 0.8 eV for each Am atom, and tetravalent by 0.4. So it can make americium divalent where it really isn't.", "The ground state's moments on americium are the spins alone, without the orbital moments that spin–orbit coupling brings. In trivalent americium, the usual kind, the orbital moment cancels the spin, so americium may really have no moment.", "r²SCAN+U can choose the wrong magnetic order, or give one to a crystal that really has none."], "caution": "Some of these results are doubtful; see the notes after them.", "structure": {"cell": {"a": 7.346, "c": 6.464}, "sites": [["Ce", "2a", 0, 0, 0], ["Am", "2c", 0, 0.5, 0.25], ["V", "2b", 0, 0, 0.5], ["V", "2d", 0, 0.5, 0.75], ["O", "8i", 0.18, 0, 0.6689], ["O", "8i", 0.3205, 0, 0.0812]], "relaxed_in": "r²SCAN+U (U = 1 eV on Ce and 1 eV on V)", "starting_structure": "a guess, made by putting other elements into another crystal's structure, with its cell estimated from like compounds, by learned potentials and a fit to DFT's volumes"}, "values": {"curie_temperature_K": null}, "ground_state": {"method": "r²SCAN+U", "program": "dft", "energy_above_hull_meV_per_atom": 0, "magnetic_order": "ferromagnetic", "kind_of_order_is_decided_in_this_method": false}, "notes_on_the_results": {"notes": ["An oxide or a halide without a gap is often a false metal, whose couplings can be far from the real crystal's.", "In this calculation it is a metal. Its spins are Ce 0.82 and Am 6.17 μB, with what they induce around them. Spin–orbit coupling is left out, and the functional describes the f moments of Am and Ce badly, so what follows may be far from the truth.", "The chief couplings in meV, each with the first atom's number of such neighbours: Ce–Am +0.84 (4 at 4.01 Å), +0.12 (4 at 6.08 Å); Am–Am +0.29 (8 at 6.12 Å); Ce–Ce +0.48 (2 at 6.46 Å).", "All of one atom's couplings add up to: Ce +4.93, Am +6.27 meV. The model fades them out between 7 and 14 Å, and each sum is of the faded ones, though the chief couplings are given whole.", "In the model this order is stable against every small turn, so no spiral, canting or other order lies lower.", "In a classical Monte Carlo (UppASD) it orders at 17 K, against 22 K in mean field. Pairs with the small moments of Ce carry 77% of the couplings. Such moments change their size as they turn, which the model leaves out, so the temperatures are rough. The Curie–Weiss temperature is +13 K.", "Magnons, by UppASD's linear spin-wave theory without anisotropy: their band is 15 meV wide, and the stiffness D of ħω = Dq² is 13 meV Å², the geometric mean of three principal values that run from 11 to 17. That is an exchange stiffness A of 0.21 pJ/m. The higher magnons would be broadened by the electrons' spin flips.", "The remaining notes are on the crystal's structure and ground state.", "The magnetic order is undecided, since the lowest states are too close to rank with confidence.", "In its magnetic order, a distortion strains the crystal by up to 0.5% and shifts atoms by up to 0.01 Å, which is averaged out in the structure that is given.", "The ground state's Fermi level lies about 0.1 eV above a gap of about 0.4 eV, with 1 electron between them for every 12 atoms, and about 0.1 eV below a gap of about 0.4 eV, with 1 hole between them for every 12 atoms. r²SCAN puts the filled 5f levels of americium too high and the empty ones too low, which can close a gap, and then makes its magnetic order unreliable.", "The crystal comes out as a metal with its U, which suits insulators: a U favours moments, and an order of charges or orbitals that would open a gap can be missed."]}, "run_times": {"this_property": ["r²SCAN single point (12 atoms, 96 k-points, spin-polarised, light settings): 3.9 min on 4 vCPUs (Intel Xeon).", "r²SCAN single point with exchange couplings (12 atoms, 500 k-points, spin-polarised): 27 min on 16 vCPUs (AMD EPYC).", "UppASD, classical Heisenberg Monte Carlo temperature scan with the model's ground state and spin waves (2 spins and 128 couplings per cell, supercells of some thousands of spins): 19 s on 16 vCPUs (AMD EPYC).", "Together these used 7.5 vCPU-hours."]}}